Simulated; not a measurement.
{"formula": "C2H6BaN8O4", "space_group": "C2/c", "property": "Seebeck coefficient against doping and temperature", "of": {"carriers": "electrons"}, "method": {"name": "Boltzmann equation at a constant relaxation time, on r²SCAN's bands with spin–orbit coupling and without rVV10", "program": "The DFT code and BoltzTraP2 26.3.1", "known_error": "In our only tests with gaps over 1 eV in r²SCAN, on three oxides and TiCoSb, whose gaps reach 2.2 eV, it fell short of all 14 measured coefficients, typically by a third. Our checks add no k-points between the lines that a note describes, so a value can occasionally be off by several times what they show, above all where many bands cross near an edge, as in a supercell."}, "notes": ["Each mass is that of one parabolic band with as many electrons and the same conductivity or Seebeck coefficient.", "The values without an axis are for grains of all orientations side by side. In so low a symmetry the axes are the conductivity's principal ones, which are found anew at each doping and temperature.", "While one sign of carrier conducts, the coefficient depends on how the relaxation time changes with energy, and not on its length. The second set of values has scattering in proportion to the density of states, which in doped crystals missed measurements by more, nearly always falling short, and sometimes had the wrong sign.", "The highest power factor is sought among the dopings of 10¹⁷ to 10²¹ per cm³ that give the coefficient the carriers' own sign, and leave the Fermi level within 0.5 eV of the gap.", "Doping only moves the Fermi level in the static crystal's bands, which is crude at 10²¹ per cm³. Phonon drag and polarons are left out, and whether the crystal can be so doped or so heated isn't calculated.", "The remaining notes are on the crystal's structure and ground state.", "The gap in r²SCAN+rVV10 is typically 20 to 30% too narrow, by our tests."], "values": {"net_doping_per_cm3": [1e+18, 1e+19, 1e+20, 1e+21], "seebeck_coefficient_microvolt_per_K": {"300 K": [-714, -516, -317, -120], "600 K": [-758, -559, -360, -158], "900 K": [-778, -580, -381, -178]}, "seebeck_coefficient_with_scattering_by_density_of_states_microvolt_per_K": {"300 K": [-700, -502, -305, -120], "600 K": [-756, -557, -358, -158], "900 K": [-777, -578, -380, -177]}, "seebeck_coefficient_by_axis_microvolt_per_K": {"best conducting": {"300 K": [-720, -522, -324, -129], "600 K": [-762, -563, -364, -160], "900 K": [-778, -580, -381, -176]}, "second": {"300 K": [-679, -480, -281, -108], "600 K": [-762, -564, -365, -166], "900 K": [-795, -596, -398, -201]}, "third": {"300 K": [-720, -521, -322, -80], "600 K": [-726, -527, -329, -129], "900 K": [-758, -560, -361, -163]}}, "conductivity_over_relaxation_time_1e18_per_ohm_m_s": {"300 K": [0.0057, 0.057, 0.57, 5.4], "600 K": [0.0048, 0.048, 0.48, 4.5], "900 K": [0.004, 0.04, 0.4, 3.7]}, "conductivity_over_relaxation_time_by_axis_1e18_per_ohm_m_s": {"best conducting": {"300 K": [0.012, 0.12, 1.2, 12], "600 K": [0.011, 0.11, 1.1, 10], "900 K": [0.0092, 0.092, 0.91, 8.5]}, "second": {"300 K": [0.0026, 0.026, 0.25, 2.2], "600 K": [0.0019, 0.019, 0.19, 1.8], "900 K": [0.0017, 0.017, 0.17, 1.6]}, "third": {"300 K": [0.0022, 0.022, 0.23, 1.9], "600 K": [0.0016, 0.016, 0.16, 1.3], "900 K": [0.0012, 0.012, 0.12, 1.0]}}, "fermi_level_above_the_conduction_band_bottom_eV": {"300 K": [-0.16, -0.1, -0.04, 0.04], "600 K": [-0.36, -0.24, -0.12, 0.02], "900 K": [-0.58, -0.4, -0.22, -0.02]}, "conductivity_mass_in_electron_masses": {"300 K": [5.0, 5.0, 5.0, 5.2], "600 K": [5.8, 5.8, 5.9, 6.3], "900 K": [7.0, 7.0, 7.0, 7.6]}, "seebeck_mass_in_electron_masses": {"300 K": [5.5, 5.5, 5.4, 4.5], "600 K": [3.9, 3.9, 3.8, 3.3], "900 K": [3.0, 3.0, 3.0, 2.6]}, "highest_power_factor_over_relaxation_time_1e10_W_per_m_K2_s": {"300 K": 8.9, "600 K": 12, "900 K": 12}, "doping_at_that_power_factor_per_cm3": {"300 K": 5e+20, "600 K": 7e+20, "900 K": 8e+20}, "seebeck_coefficient_at_that_power_factor_microvolt_per_K": {"300 K": -176, "600 K": -192, "900 K": -196}, "gap_of_these_bands_eV": 4.09}, "structure": {"cell": {"a": 15.451, "b": 6.156, "c": 9.143, "beta": 107.06}, "sites": [["Ba", "4e", 0, 0.1416, 0.25], ["C", "8f", 0.1931, 0.4619, 0.8533], ["O", "8f", 0.0101, 0.2451, 0.5673], ["O", "8f", 0.1077, 0.4836, 0.8116], ["N", "8f", 0.1644, 0.0228, 0.0072], ["N", "8f", 0.1678, 0.0971, 0.1413], ["N", "8f", 0.2461, 0.387, 0.7707], ["N", "8f", 0.25, 0.4878, 0.4921], ["H", "8f", 0.044, 0.3188, 0.9234], ["H", "8f", 0.0578, 0.3279, 0.6411], ["H", "8f", 0.2377, 0.4333, 0.5944]], "relaxed_in": "r²SCAN+rVV10", "starting_structure": "a measured one from the Crystallography Open Database"}, "ground_state": {"method": "r²SCAN+rVV10", "program": "dft", "energy_above_hull_meV_per_atom": 204, "magnetic_order": "none"}, "notes_on_the_results": {"notes": ["The bands have a gap of 4.09 eV, against a gap of 4.09 eV without spin–orbit coupling.", "Within 0.3 eV of their bottom, the conduction bands have minima at the zone-boundary point k = (1, 0, 0) (one valley) and at a point near k = (0, 0.42, 0) (2 valleys, 0.17 eV higher). Here k is in the reciprocal axes of the conventional cell. Valleys with a barrier of under 15 meV between them count as one. Where two bands cross, the interpolation can make the crossing look like a valley.", "The sums count the calculated bands' states within 1.2 eV of the band edges, with BoltzTraP2's limit on the Fermi function's argument (fd._FD_XMAX) set to 60. For the second set, our script finds the mean squared velocity at each energy in bins of 0.005 meV, on up to eight randomly shifted k-meshes.", "BoltzTraP2 interpolated the bands from 636 k-points that symmetry leaves distinct, and misses further points near the edges by about 1 meV. The crystal's lattice planes lie up to 8.7 Å apart, so each k-point near a band edge was put on a line of 16 across the zone, at right angles to those planes. As a check, the sums were repeated with lines of half as many, and with a Fourier series that is smoother from one line to the next, each time with other random shifts. That changes the given tables of Seebeck coefficients and conductivities by 4% or less, with a coefficient's size taken as at least 86 μV/K and at most 500."]}, "run_times": {"this_property": ["r²SCAN single point, 2 runs (42 atoms): 9 s (30 k-points) and 13 s (96 k-points) on 16 vCPUs (AMD EPYC).", "r²SCAN single point with band energies, 2 runs (42 atoms, 30 k-points): 9 s (bands at 10 k-points) and 17 s (bands at 58 k-points) on 16 vCPUs (AMD EPYC).", "r²SCAN+SOC single point with band energies, 2 runs (42 atoms, 30 k-points): 52 s (bands at 32 k-points) and 2.1 min (bands at 99 k-points) on 16 vCPUs (Intel Xeon).", "r²SCAN+SOC single point with band energies, 3 runs (42 atoms, 30 k-points, bands at 181 k-points): 4.0 to 8.0 min each on 16 vCPUs (Intel Xeon), summing to 18 min.", "BoltzTraP2, band interpolation and Boltzmann transport, 3 runs (42 atoms, 12 bands): from 17 s (324 irreducible k-points) to 24 s (636 irreducible k-points) on 4 vCPUs (AMD EPYC), summing to 59 s.", "BoltzTraP2, band interpolation and search for valleys (42 atoms, 12 bands, 99 irreducible k-points): 3 s on 4 vCPUs (AMD EPYC).", "Together these used 5.7 vCPU-hours."]}}